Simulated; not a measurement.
{"formula": "Rh2InP", "space_group": "Pmmn", "property": "optical response and colour of a metal", "method": {"name": "r²SCAN", "program": "dft", "known_error": "In our tests on 21 metals, its reflectance near 633 nm missed the measured one by 4 percentage points in the median, but by 19 to 28 in copper, TiN and AuAl₂, and in an earlier test by 38 in VN."}, "notes": ["The spectrum is that of independent particles, without local fields or spin–orbit coupling. The free electrons' damping isn't calculated, but taken as 0.1 eV. The transitions between bands are smeared by 0.1 eV, and their lifetimes, which would smooth peaks and dips, are left out.", "The lowest plasmon is taken as the first energy at which ε₁ rises through zero with an ε₂ under 2, or under 5 if that zero is sharp. The strongest peak of energy loss can lie far higher. Over 8 eV ε₁ often grazes zero, so the plasmon can be many eV wide, and another zero could have counted. Its energy hasn't been tested against measurement."], "values": {"unscreened_plasma_energy_of_free_electrons_eV": 5.26, "least_unscreened_plasma_energy_over_polarisations_eV": 4.17, "polarisation_of_plasmon_and_onset": "along a", "lowest_plasmon_eV": 19.16, "interband_onset_eV": null, "reflectance_percent": {"450 nm": 49, "550 nm": 53, "633 nm": 53, "650 nm": 53}, "permittivity_at_633_nm": {"ε1": -0.22, "ε2": 15}, "interband_ε2": {"0.5 eV": 12, "0.75 eV": 16, "1 eV": 17, "1.25 eV": 23, "1.5 eV": 21, "2 eV": 14, "3 eV": 12, "5 eV": 9.0}, "plasmonic_quality_−ε1/ε2_at_633_nm": 0.01, "colour_CIELAB": {"L*": 77, "a*": -1, "b*": 3, "C*": 3}, "sunlight_absorbed_by_an_opaque_piece_percent": 45, "daylight_through_a_10_nm_film_percent": 27, "width_of_hyperbolic_range_eV": 0.0, "absorption_of_a_small_sphere_in_water_um2_per_um3": {"400 to 700 nm": 15, "700 to 1350 nm": 5.9}, "mean_interband_ε2_from_800_to_2500_nm": 18}, "structure": {"origin_choice": 2, "cell": {"a": 3.547, "b": 5.626, "c": 6.552}, "sites": [["Rh", "4e", 0.25, 0.0051, 0.182], ["In", "2a", 0.25, 0.25, 0.5608], ["P", "2b", 0.25, 0.75, 0.8999]], "relaxed_in": "r²SCAN", "starting_structure": "a guess, made by putting other elements into another crystal's structure, and relaxing or resizing it with learned potentials"}, "ground_state": {"method": "r²SCAN", "program": "dft", "energy_above_hull_meV_per_atom": 0, "magnetic_order": "none"}, "notes_on_the_results": {"notes": ["A reflectance is a flat surface's at normal incidence, and the colour is that of its mirror reflection in daylight. They and ε are means over polarisations. The film is free-standing, and the sunlight is AM1.5G. The sphere is far smaller than the wavelength, and a value for a range is a mean over photon energy.", "The crystal is so anisotropic that the film is calculated from the whole tensor of ε, and not from its mean. The film's value is the daylight that passes through flat grains which are much wider than the wavelength, averaged over all their orientations, for unpolarised light that falls face on. A single crystal 10 nm thick would pass 21 to 33%, depending on its orientation. A film whose grains are far smaller than its thickness would pass 27%, by Bruggeman's effective medium. We haven't tested either model of the grains against a measured film, and grains of a size between them can give a value outside both.", "The free electrons' plasma energy is 5.26 eV (6.4 along a, 4.2 along b and 5.0 along c). The plasmon is given for light polarised along a, where the crystal conducts best. That polarisation's ε₁ first rises through zero at 3.12 eV, but with an ε₂ of 8.5 that is too damped to count as a plasmon. The lowest zero that is sharp, or has little loss, is the plasmon at 19.16 eV.", "Up to 8 eV, the mean ε₂ of the transitions between bands has a local peak of 24 at 1.4 eV. For light polarised along a, the ε₂ of the transitions between bands is already over 1 at 0.3 eV, the lowest energy that is looked at, so no onset is given. A clear window, in which it stays under 1 just above the plasmon, is looked for only where the plasmon lies under 5 eV.", "At 633 nm, by axis, ε is −14 + 17i along a, 11 + 7.1i along b and 1.8 + 21i along c. Depending on the polarisation, it reflects 70% along a, 34% along b and 53% along c, a contrast of 36 points.", "The absorption of a small sphere of it in water has no strong, clear peak between 0.5 and 5 eV, but rises to 44 μm² per μm³ by 5 eV. The sphere's plasmon needs ε₁ near −3.5 and a small ε₂.", "From 0.92 eV to 4.17 eV, ε₁ is negative for one polarisation and positive for another, and that is the widest of several such stretches. But to count as hyperbolic it has to be larger in size than ε₂ in both, and no such range is 0.05 eV wide. Within that stretch it comes nearest at 2.04 eV, where ε is −12 + 15i along a, 12 + 6.7i along b and 1.8 + 20i along c."]}, "run_times": {"this_property": ["r²SCAN single point with independent-particle optics (8 atoms, 450 k-points, 60 empty bands): 27 min on 4 vCPUs (AMD EPYC)."]}}